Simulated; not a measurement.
{"formula": "Na2UTe2O10", "space_group": "C2/m", "property": "electronic permittivity and Born charges", "method": {"name": "HSE06 perturbation theory, with the ions held, on the structure from r²SCAN", "program": "dft", "known_error": "In our tests of HSE06 on 19 crystals without moments, the electronic permittivity was typically 2% from the measured one, and at worst 35% too low, but no tested crystal had Pa or a heavier actinide."}, "notes": ["The indices and the reflectance, at normal incidence, hold well below the gap and above the vibrations, and the polarisability is by Clausius and Mossotti's relation. A single permittivity is a mean over directions, and the single index and the reflectance follow from the mean electronic permittivity. The principal indices are listed lowest first, and the birefringence is their spread.", "Tensors have x along a and y in the plane of a and b, and a Born tensor is that of the atom at its site's listed position, with a row for each direction of the field. An element's sites are numbered in the structure's order.", "The structure's stability wasn't tested in HSE06.", "The values leave out spin–orbit coupling.", "The remaining notes are on the crystal's structure and ground state.", "Where empty 5f levels set the gap, that in r²SCAN can be far narrower than a hybrid functional's, and we haven't tested it against measurement.", "With spin–orbit coupling a gap in r²SCAN is usually too narrow, so it needn't be nearer the real one than the gap without."], "structure": {"cell": {"a": 12.559, "b": 3.894, "c": 8.565, "beta": 91.88}, "sites": [["Na", "4i", 0.282, 0, 0.2128], ["U", "2a", 0, 0, 0], ["Te", "4i", 0.4337, 0, 0.6477], ["O", "4i", 0.0486, 0, 0.3109], ["O", "4i", 0.1435, 0, 0.9816], ["O", "4i", 0.2943, 0, 0.693], ["O", "4i", 0.416, 0, 0.422], ["O", "4i", 0.4997, 0, 0.8544]], "relaxed_in": "r²SCAN", "starting_structure": "a calculated one from the Open Quantum Materials Database"}, "values": {"electronic_permittivity": 3.29, "refractive_index": 1.81, "principal_refractive_indices": [1.693, 1.856, 1.889], "birefringence": 0.196, "reflectance_below_the_gap": 0.084, "electronic_polarisability_Å3_per_formula_unit": 21.6, "electronic_permittivity_tensor": [[2.88, 0, -0.09], [0, 3.57, 0], [-0.09, 0, 3.43]], "born_charges_e": [{"site": "Na", "mean": 1.22, "tensor": [[1.51, 0, -0.1], [0, 1.06, 0], [0, 0, 1.08]]}, {"site": "U", "mean": 5.36, "tensor": [[4.76, 0, 0.06], [0, 6.15, 0], [-0.03, 0, 5.16]]}, {"site": "Te", "mean": 5.11, "tensor": [[3.37, 0, -0.31], [0, 6.39, 0], [-0.37, 0, 5.57]]}, {"site": "O1", "mean": -2.19, "tensor": [[-0.84, 0, -0.05], [0, -3.95, 0], [-0.05, 0, -1.78]]}, {"site": "O2", "mean": -1.39, "tensor": [[-2.56, 0, 0.24], [0, -0.77, 0], [0.16, 0, -0.82]]}, {"site": "O3", "mean": -1.42, "tensor": [[-1.63, 0, 0.18], [0, -1.44, 0], [-0.03, 0, -1.21]]}, {"site": "O4", "mean": -1.69, "tensor": [[-1.47, 0, 0.29], [0, -1.21, 0], [0.71, 0, -2.39]]}, {"site": "O5", "mean": -2.31, "tensor": [[-0.77, 0, -0.28], [0, -3.14, 0], [-0.4, 0, -3.03]]}]}, "ground_state": {"method": "r²SCAN", "program": "dft", "energy_above_hull_meV_per_atom": 28, "magnetic_order": "none"}, "notes_on_the_results": {"notes": ["The field's first k-mesh was too coarse, so HSE06's response is from a finer one."]}, "run_times": {"this_property": ["HSE06 single point (15 atoms, 24 k-points): 56 s on 16 vCPUs (AMD EPYC).", "HSE06 DFPT permittivity and Born charges with their ground state (15 atoms, 24 k-points): 8.6 min on 16 vCPUs (AMD EPYC).", "HSE06 DFPT permittivity and Born charges with their ground state (15 atoms, 96 k-points): 89 min on 32 vCPUs (AMD EPYC).", "r²SCAN DFPT permittivity and Born charges with their ground state, 2 runs (15 atoms): 41 s (24 k-points) and 3.0 min (96 k-points, 256-point k-mesh for the field's response in a reduced basis) on 16 vCPUs (AMD EPYC).", "Together these used 51 vCPU-hours."]}}